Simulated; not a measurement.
{"formula": "Cs3Sb2I9", "space_group": "P-3m1", "property": "the band gap in LAK, TASK, mTASK or HLE17, semilocal stand-ins for a hybrid", "method": {"name": "a meta-GGA made for gaps, starting from the crystal as relaxed in r²SCAN+rVV10", "program": "VASP 6.6.1", "settings": {"functional": "HLE17"}, "run_in": "HLE17", "in_general": "Each meta-GGA is self-consistent on the ground state's structure and magnetic order, without spin–orbit coupling. In our tests against measured gaps, mean errors for s–p semiconductors and wide-gap insulators were: TASK +0.1 and −0.5 eV, mTASK +0.4 and +0.5, LAK −0.2 and −2.4, HLE17 −0.3 and −1.7, and r²SCAN −0.6 and −2.5. All were low for oxides with empty d shells, and TASK averaged −0.7 in oxides and fluorides. VASP gives the levels, and our own scripts find the band edges. Any check in GPAW calls Libxc through a wrapper of our own for LAK and HLE17, and makes some of its PAW files afresh.", "caveats": ["HLE17's authors scaled its exchange and correlation empirically, partly to match semiconductors' measured band gaps, and this crystal may have been among those used."]}, "values": {"band_gap_in_HLE17_in_eV": 1.79, "excess_of_the_least_direct_gap_over_the_band_gap_in_HLE17_in_eV": 0.02}, "structure": {"cell": {"a": 8.39, "c": 10.364}, "sites": [["Cs", "1a", 0, 0, 0], ["Cs", "2d", "1/3", "2/3", 0.3294], ["Sb", "2d", "1/3", "2/3", 0.8105], ["I", "3e", 0.5, 0, 0], ["I", "6i", 0.1656, 0.8344, 0.6614]], "relaxed_in": "r²SCAN+rVV10", "starting_structure": "a measured one from the Crystallography Open Database"}, "notes_on_the_results": {"notes": ["Band gap in HLE17, by VASP, on the structure that r²SCAN+rVV10 gave: 1.79 eV, indirect, from a point near k = (0.13, 0.07, 0) to Γ. At their nearest, the two edges' k-points lie 0.15 Å⁻¹ apart. The least direct gap is 1.81 eV, at Γ. Here k is in the reciprocal axes of the conventional cell.", "Band gap in r²SCAN+rVV10 itself, by our DFT code in the ground state: 1.53 eV, indirect, from a point near k = (0.13, 0.07, 0) to Γ."]}, "run_times": {"this_calculation": ["VASP, HLE17 ground state and band-edge search (14 atoms, 18 k-points): 4.7 min on 16 vCPUs (Intel Xeon)."]}}